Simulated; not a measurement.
{"formula": "YbCo2", "space_group": "Fd-3m", "property": "Raman spectrum", "method": {"name": "harmonic modes at Γ, from force constants by displacements in r²SCAN", "program": "The DFT code, with our own scripts for the modes and their symmetries", "known_error": "In our tests on 8 metals, half of 23 measured Raman lines were met within 2.1%, but three were 13 to 15% off."}, "notes": ["The lines' areas aren't calculated.", "Scattering by magnons is left out.", "The k-points can move a metal's low modes far: in our tests a denser mesh raised one by half in one metal, and made a large imaginary one real in another.", "The values leave out spin–orbit coupling.", "The remaining notes are on the crystal's structure and ground state.", "r²SCAN binds trivalent Yb too weakly, by about 0.6 eV for each Yb atom beyond its usual error, and divalent YbCl₂ by 0.4, in our tests against measurement. It also puts Yb's filled 4f levels too high, which narrows the gap of a compound of divalent Yb or closes it.", "r²SCAN can give a metal moments that are too large, or that the real one lacks, and can choose the wrong order."], "caution": "Some of these results are doubtful; see the notes after them.", "structure": {"origin_choice": 2, "cell": {"a": 7.106}, "sites": [["Yb", "8a", 0.125, 0.125, 0.125], ["Co", "16d", 0.5, 0.5, 0.5]], "relaxed_in": "r²SCAN", "starting_structure": "a measured one from the Crystallography Open Database"}, "values": {"lines_allowed_by_symmetry": 1, "strongest_line_cm-1": 122, "strongest_line_percent_of_area": null, "strongest_line_efficiency_1e-9_per_cm_per_sr": null, "total_efficiency_1e-9_per_cm_per_sr": null, "lines": [{"frequency_cm-1": 122, "symmetry": "T2g", "kinetic_energy_and_motion": "Yb 100%"}], "optical_modes_by_where_symmetry_allows_them": {"Raman": "T2g", "infrared": "2T1u", "neither Raman nor infrared": "A2u + Eu + T2u"}}, "ground_state": {"method": "r²SCAN", "program": "dft", "energy_above_hull_meV_per_atom": 0, "magnetic_order": "ferromagnetic"}, "notes_on_the_results": {"notes": ["In r²SCAN the crystal has no gap, so any laser would be in resonance.", "A separate calculation of its harmonic spectrum, by frozen waves, found no imaginary mode at its own wavevectors.", "The remaining notes are on the crystal's structure and ground state.", "Spin–orbit coupling takes the ground state's density of states at the Fermi level from 1.10 to 1.49 per eV per atom. So large a change may come from a sharp peak, and is then unreliable."]}, "run_times": {"this_property": ["r²SCAN finite-difference Γ-point phonons with their ground state (6 atoms, 1,024 k-points, spin-polarised): 3.6 min on 16 vCPUs (Intel Xeon)."]}}